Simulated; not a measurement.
{"formula": "Dy2V2O7", "space_group": "Fd-3m", "property": "band gap and magnetic moments under pressure", "method": {"name": "r²SCAN+U (U = 1 eV on V), from cells of slightly less and more volume with the shape and atoms relaxed, at 0 K", "program": "our DFT code", "known_error": "In our tests of r²SCAN on nine mostly stiff crystals without moments, the gap's dE/d ln V was on average 1.0 eV from the measured one and its dE/dP 7 meV per GPa, though a soft crystal's error per GPa can be many times that, and those tests say nothing of a magnet's slopes; none of those tests used our PAW files with 4f in the core."}, "notes": ["With 4f held in the core, the band edges are those of the other electrons, and the real crystal may have a 4f level between them.", "The remaining notes are on the crystal's structure and ground state.", "Dy is calculated as trivalent, with its 4f electrons held in the core, so their moment and levels are left out. Its PAW file is pslibrary's, regenerated with an added f projector that was set by agreement with VASP.", "r²SCAN+U can choose the wrong magnetic order, or give one to a crystal that really has none.", "A U can give moments to a compound with one d electron that really has none, as it does the metal SrVO₃, and VO₂, whose ions really pair."], "caution": "Some of these results are doubtful; see the notes after them.", "values": {"gap_slope_with_pressure_meV_per_GPa": -1.6, "gap_slope_with_log_volume_eV": 0.34, "least_direct_gap_slope_with_log_volume_eV": -0.19, "log_moment_slope_with_log_volume": 0.5, "hydrostatic_bulk_modulus_GPa": 216}, "structure": {"origin_choice": 2, "cell": {"a": 9.994}, "sites": [["Dy", "16c", 0, 0, 0], ["V", "16d", 0.5, 0.5, 0.5], ["O", "8a", 0.125, 0.125, 0.125], ["O", "48f", 0.4197, 0.125, 0.125]], "relaxed_in": "r²SCAN+U (U = 1 eV on V)", "starting_structure": "a calculated one from the Materials Project"}, "ground_state": {"method": "r²SCAN+U", "program": "our DFT code", "energy_above_hull_meV_per_atom": 46, "band_gap_eV": 0.48, "magnetic_order_without_4f_moments": "ferromagnetic"}, "notes_on_the_results": {"notes": ["With 2% less and more volume (steps of 0.02 in ln V), and the shape and atoms relaxed, in the same magnetic order, the pressure changes by +4.51 and −4.14 GPa, which is a bulk modulus of 216 GPa.", "The r²SCAN+U gap changes by −7 meV when squeezed and by +6 meV when stretched, so dE/d ln V is 0.34 eV and dE/dP is −1.6 meV per GPa.", "The least direct gap changes by +4 meV when squeezed and by −4 meV when stretched, so its dE/d ln V is −0.19 eV and its dE/dP is 0.9 meV per GPa.", "The integral of the spin density's size, which is 0.22 μB per atom, changes by −0.96% when squeezed and by +1.03% when stretched, so d ln m/d ln V is 0.50. The net moment doesn't change.", "A slope of under 1 eV in the volume is within the method's error, so even its sign is unsure.", "The remaining notes are on the crystal's structure and ground state.", "Learned potentials relaxed some other structures of this formula and put them higher, and DFT didn't calculate them, so one may still be lower."]}, "run_times": {"this_property": ["Our DFT code, r²SCAN+U relaxation in a fixed cell, 3 runs (22 atoms, 6×6×6 k-mesh, spin-polarised): from 14 s (1 step) to 22 s (3 steps) on 16 vCPUs (AMD EPYC), summing to 55 s.", "Our DFT code, r²SCAN+U single point with band energies, 3 runs (22 atoms, 6×6×6 k-mesh, bands at 9 k-points, spin-polarised): 9 to 13 s each on 16 vCPUs (AMD EPYC), summing to 32 s.", "Together these used 23 vCPU-minutes."]}}